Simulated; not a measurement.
{"formula": "MgPd8Au2", "space_group": "C2/m", "property": "magnetic ground state among collinear orders", "method": {"name": "r²SCAN", "program": "dft", "known_error": "On metals with no moment on V to Ni or in an f shell in our tests, it told rightly whether a magnet has a net moment or is an antiferromagnet in 4 of 7, gave moments to 7 of 18 that have no magnetic order, and made weak magnets' moments several times too large. Its competing phases and elements may have used any of our builds. Put on one zero, their energies agreed within 0.13 meV per atom in nine of ten, but about one magnetic run in fifty ended in another state."}, "notes": ["The moments are spins alone, and a site's is that within a sphere whose radius is about 0.4 of its atom's shortest bond.", "A label such as Pd1 counts that element's sites, in the structure's order.", "The values with spin–orbit coupling rest on a further run, with no atom moved and the spins started along c. All the others leave it out."], "caution": "Some of these results are doubtful; see the notes after them.", "values": {"magnetic_order": "ferromagnetic", "kind_of_order_is_decided_in_this_method": false, "net_moment_μB_per_formula_unit": 0.93, "magnetisation_T": 0.064, "site_moments_μB": {"Pd1": 0.1, "Pd2": 0.11, "Pd3": 0.14, "Pd4": 0.14}, "spin_polarisation_at_fermi_level_percent": -29, "with_spin_orbit": {"net_spin_moment_μB_per_formula_unit": 0.69}, "without_it_on_the_same_k_points": {"net_spin_moment_μB_per_formula_unit": 1.02}, "list_of_orders": [{"order": "parallel spins", "energy_meV_per_magnetic_atom": 0}, {"order": "no moments", "energy_meV_per_magnetic_atom": 1.0}]}, "structure": {"cell": {"a": 14.227, "b": 3.954, "c": 6.284, "beta": 105.85}, "sites": [["Mg", "2a", 0, 0, 0], ["Pd", "4i", 0.0884, 0, 0.4492], ["Pd", "4i", 0.1795, 0, 0.9096], ["Pd", "4i", 0.3665, 0, 0.824], ["Pd", "4i", 0.4558, 0, 0.2721], ["Au", "4i", 0.2742, 0, 0.361]], "relaxed_in": "r²SCAN", "starting_structure": "a calculated one from the Alexandria database"}, "ground_state": {"method": "r²SCAN", "program": "dft", "energy_above_hull_meV_per_atom": 12}, "notes_on_the_results": {"notes": ["By their coarse meshes of k-points, the list's energies can be several meV off.", "The polarisation is averaged over about 0.1 eV, and is negative since it favours the minority spin.", "The magnetic order is undecided, since the lowest states are too close to rank with confidence. One of them has no moments, and the values are for another. DFT often gives a metal weak moments that the real one lacks, so this one's may not be real.", "This is the lowest state found from 11 collinear starts. The list's distances and energies, per Pd, are from rougher runs with fewer k-points, on the structure relaxed from parallel spins. With the two compared states relaxed and with the full k-points, the best other state lies 0.9 meV per Pd higher."]}}